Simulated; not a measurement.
{"formula": "Co5B16", "space_group": "Pmma", "property": "surface energy and work function", "of": {"face": "(1 0 0)", "terminations": ["2 B, with B at 0.90 Å beneath it as cut", "B, with Co at 0.36 Å beneath it as cut"]}, "method": {"name": "r²SCAN on a slab", "program": "dft", "known_error": "In our r²SCAN tests, work functions were 0.2 eV too low on average and up to 0.7 (37 faces of 16 crystals), and five elements' mean surface energies within 21% of measurement; compounds' are untested."}, "notes": ["The slab has no spin, so any moment that Co would take up at the face is left out.", "The surface stress is rough: in our test on one face of a metal, it went from 0.8 to 1.9 N/m with the mesh and the thickness.", "The cut breaks 37.9 Co–B (2.13 to 2.34 Å), 12.6 B–B (1.75 to 1.80 Å) and 6.3 Co–Co (2.52 Å) bonds per nm², for the two new faces together.", "The slab's two sides differ, so its energy and stress are their means, and any pair of numbers is in the order of the terminations.", "The slab is bare and stoichiometric. A learned potential (PET-OMat) chose its cut and starting positions, from which r²SCAN relaxed it, with its middle held. A reconstruction may have been missed, and no other thickness was tried.", "The remaining notes are on the crystal's structure and ground state.", "r²SCAN puts the magnetic metals Cr, Fe and Co too low in energy beside many of their compounds, so one that has been made can seem unstable, most of all where that element is among its competing phases."], "values": {"mean_surface_energy_J_per_m2": 2.33, "work_function_eV": [5.81, 4.72], "mean_tensile_surface_stress_averaged_over_directions_N_per_m": 1.3, "outer_atoms_move_out_from_slab_middle_A": [{"B": -0.07}, {"B": -0.29}]}, "structure": {"cell": {"a": 18.946, "b": 2.92, "c": 5.426}, "sites": [["Co", "2a", 0, 0, 0], ["Co", "4i", 0.1539, 0, 0.4285], ["Co", "4j", 0.1834, 0.5, 0.0488], ["B", "2e", 0.25, 0, 0.2142], ["B", "2f", 0.25, 0.5, 0.3905], ["B", "4i", 0.0686, 0, 0.6945], ["B", "4i", 0.105, 0, 0.0168], ["B", "4i", 0.1619, 0, 0.7889], ["B", "4j", 0.009, 0.5, 0.7073], ["B", "4j", 0.0713, 0.5, 0.4933], ["B", "4j", 0.077, 0.5, 0.1778], ["B", "4j", 0.2026, 0.5, 0.668]], "relaxed_in": "r²SCAN", "starting_structure": "a calculated one from the Materials Project", "slab": {"atoms": 42, "thickness_A": 18.9, "surface_cell": {"a": 2.92, "b": 5.43, "gamma": 90.0}}}, "ground_state": {"method": "r²SCAN", "program": "dft", "energy_above_hull_meV_per_atom": 30, "magnetic_order": "none"}, "notes_on_the_results": {"notes": ["Another cut of this face gives 2.29 J/m²."]}, "run_times": {"this_property": ["The learned potential PET-OMat, first guess at the structure, which DFT may not use (42 atoms): 8 s on 4 vCPUs (Intel Xeon).", "The learned potential PET-OMat, screening and relaxations of candidate slabs, 4 runs: from 91 s (at most 112 atoms, 1 face) to 9.0 min (at most 200 atoms, 8 faces) on 16 vCPUs (Intel Xeon), summing to 16 min.", "r²SCAN relaxation in a fixed cell, 5 runs (cell with vacuum): from 61 s (42 atoms, 91 k-points, 7 steps) to 2.2 min (84 atoms, 52 k-points, 7 steps) on 16 vCPUs (AMD EPYC), summing to 7.9 min.", "r²SCAN single point, 9 runs: from 31 s (42 atoms, 684 k-points) to 1.9 min (84 atoms, 57 k-points, cell with vacuum) on 16 vCPUs, summing to 9.5 min.", "Together these used 9.0 vCPU-hours.", "These runs were for 5 cuts of its faces together."]}}